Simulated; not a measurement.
{"formula": "Y4ZnInAl2", "space_group": "R-3m", "property": "Bader charges", "method": {"name": "r²SCAN, with Bader's analysis of the density", "program": "our DFT code", "known_error": "In our tests on over 100 crystals, our DFT code's and VASP's mean charges of an element differed by 0.01 e in the median, and by about 0.3 e at most, in perchlorates, where our DFT code's match a calculation with all the electrons."}, "notes": ["A Bader charge is not an oxidation state: in a salt it's usually smaller, and in an alloy it also counts how the atoms share the space.", "Our own script averages the atoms' charges, and gives any maximum of the density on a bond between two like atoms of a non-metal or metalloid to those atoms.", "Electrons between the atoms, as in an electride, count as an atom's unless the density has a maximum there."], "values": {"mean_charges_e": {"Y": 1.39, "Zn": -1.23, "In": -1.38, "Al": -1.48}, "mean_basin_volumes_Å3": {"Y": 17.9, "Zn": 26.2, "In": 32.6, "Al": 30.9}}, "structure": {"cell": {"a": 5.143, "c": 25.197}, "sites": [["Y", "6c", 0, 0, 0.1211], ["Y", "6c", 0, 0, 0.3715], ["Zn", "3a", 0, 0, 0], ["In", "3b", 0, 0, 0.5], ["Al", "6c", 0, 0, 0.2496]], "relaxed_in": "r²SCAN", "starting_structure": "a calculated one from the Alexandria database"}, "ground_state": {"method": "r²SCAN", "program": "our DFT code", "energy_above_hull_meV_per_atom": 39, "magnetic_order": "none"}, "run_times": {"this_property": ["Our DFT code, r²SCAN single point with Bader charges (8 atoms, 500 k-points): 17 s on 4 vCPUs (AMD EPYC)."]}}